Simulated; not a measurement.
{"molecule": "InMe(NH2)", "what": "The cross section and rate for the ionisation of amido(methyl)indium by electrons, with its polarisability, in the gas", "formula": "CH5InN", "ligands": {"Me": "methyl", "NH2": "amido"}, "about": "Each species is calculated as one molecule in vacuum, in its lowest form found. Molecules are chosen to fill series, and some have never been made.", "series": ["The ions of MMe(NH2), in the gas", "The ions of In(NH2)X, in the gas", "The ions of InMeX, in the gas", "The ions of InMeₙ(NH2), in the gas", "The ions of InMe₂₋ₙ(NH2)ₙ, in the gas", "The ions of InMe(NH2)ₙ, in the gas"], "method": {"structure": "The lowest form found of the neutral, a doublet, from starts that the learned potential OrbMol-v2 proposed. It was relaxed in ωB97X-D3(BJ), in PySCF.", "cross_section": "The binary-encounter-Bethe (BEB) model of Kim and Rudd (Phys. Rev. A 50, 3954), a formula with no fitted constant, on the binding and kinetic energies of Hartree–Fock orbitals from PySCF 2.15.1. Those are in def2-TZVP. The level with the largest share (99%) of the orbital that ωB97X-D3(BJ)'s ion lacks is moved to ωB97M-V's vertical ionisation energy, as is any that lies above that, and the others keep Hartree–Fock's energies, which are often too deep. The rates depend strongly on those levels, so they're rougher than the peak. It's the total over all the ions that a collision gives, but leaves out excitation followed by autoionisation. Orbitals of like energies are listed together. Atoms beyond Ne have that basis uncontracted, and SBKJC core potentials, after Huo and Kim (Chem. Phys. Lett. 319, 576). Ionisation from those cores is left out.", "on_G₀W₀'s_levels": "The same sum, on ωB97X-D3(BJ)'s orbitals in that basis, with their binding energies from PySCF's G₀W₀ (density-fitted, by analytic continuation), and with no level moved. Each estimates a band of the photoelectron spectrum, without spin–orbit coupling, though beyond about 20 eV a real band often breaks up into satellites. Levels that DFT puts deeper than 40 eV only keep DFT's energies, and are marked so. A level's make-up is Löwdin's, in the free atoms' orbitals. Each spin has levels of its own, which only roughly stand for the ion's multiplets.", "dipole_and_polarisability": "ωB97M-V without its VV10 term, in PySCF, with all electrons in x2c-TZVPPall and diffuse functions. The polarisability is the electronic part alone, from the dipole in small static fields."}, "checks_against_measurements": ["On 13 measured peak cross sections of main-group molecules (etchants, CO2 and halides of Si, Ga, Ge and Sn), BEB on Hartree–Fock's levels is off by a mean of 1.54 Å² (20.6%), and it misses the limits that were set beforehand (20% in values, 50% in their differences, and 85% of those with the right sign). Its mean signed error is -9.8%, and its largest is 3.71 Å². Its differences between related molecules are 38% off, and 10 of the 11 that are clearly not zero have the right sign. On those 13, BEB on G₀W₀'s levels is off by 22.7%, and misses the limits too. On 7 more (alcohols, oxides of nitrogen and C2H2), which are too few to judge, the two are off by 12.5% and 20.6%, or 16.1% and 19.5% with a rough value for SiMe4.", "The rates, and the cross sections away from the peak, aren't checked.", "On 240 measured photoelectron bands up to 20 eV, of 50 small closed-shell molecules with no metal (matched in order), G₀W₀ is off by a mean of 0.24 eV (1.6%) and at most 1.0 eV, which passes the limit of 3% that was set beforehand. On 58 measured first bands of closed shells, many with heavy atoms, G₀W₀ is off by a mean of 0.15 eV (1.3%) and at most 0.5 eV, which passes the limit of 3% that was set beforehand. Radicals' aren't checked.", "On 16 measured polarisabilities (of hydrides, halides, three metallocenes and OsO4), ωB97M-V is off by a mean of 0.31 Å³ (3.6%), which passes the limit of 6% that was set beforehand, as do its trends. It had no case like this one, so this counts as unchecked."], "vertical_ionisation_energy_eV": {"ωB97M-V": 7.32, "PBE0-D3(BJ)": 7.32, "r²SCAN-D4": 7.38, "B2GP-PLYP-D3(BJ)": 7.3, "CCSD(T)": 7.31}, "Hartree–Fock_orbitals_[binding_eV,kinetic_eV,electrons]": [[7.7, 22.1, 1, "moved to the ionisation energy"], [9.8, 36.5, 1], [10.0, 38.6, 1], [10.4, 33.1, 1], [11.5, 34.1, 1], [14.0, 35.0, 1], [14.7, 30.5, 1], [14.9, 26.5, 4], [16.6, 35.4, 2], [24.6, 41.6, 2], [27.1, 114.9, 4], [27.5, 119.8, 6], [29.7, 60.2, 2], [96.8, 89.6, 6], [144.1, 59.7, 2], [304.9, 435.9, 2], [421.9, 601.9, 2]], "BEB_cross_section_Å²": {"8 eV": 0.117, "10 eV": 0.482, "12 eV": 1.15, "15 eV": 2.2, "20 eV": 4.32, "30 eV": 7.06, "50 eV": 9.48, "70 eV": 9.99, "100 eV": 9.74, "200 eV": 7.87, "500 eV": 4.77, "1000 eV": 2.94}, "its_peak": {"eV": 74, "Å²": 10.0}, "BEB_rate_coefficient_for_Maxwellian_electrons_m³_per_s": {"kT = 2 eV": {"value": 6.4e-16, "with_the_methods'_highest_and_lowest_ionisation_energies": [6.2e-16, 6.5e-16]}, "kT = 3 eV": {"value": 3.6e-15, "with_the_methods'_highest_and_lowest_ionisation_energies": [3.5e-15, 3.6e-15]}, "kT = 5 eV": {"value": 1.8e-14, "with_the_methods'_highest_and_lowest_ionisation_energies": [1.7e-14, 1.8e-14]}, "kT = 10 eV": {"value": 7.7e-14, "with_the_methods'_highest_and_lowest_ionisation_energies": [7.6e-14, 7.7e-14]}}, "on_G₀W₀'s_levels": {"G₀W₀_levels_[binding_eV,kinetic_eV,electrons,make-up]": [[7.4, 25.2, 1, "34% In 5p, 31% In 5s"], [9.0, 39.4, 2, "88% N 2p"], [10.0, 34.8, 1, "46% C 2p, 24% N 2p"], [10.7, 37.1, 1, "45% C 2p, 26% N 2p"], [13.3, 32.4, 1, "36% N 2p, 23% In 5s"], [13.9, 27.1, 4, "52% C 2p, 34% H 1s"], [14.0, 30.4, 1, "36% N 2p, 25% In 5s"], [15.6, 36.4, 2, "63% N 2p, 33% H 1s"], [21.7, 48.0, 2, "42% C 2s, 35% H 1s"], [23.6, 113.3, 3, "88% In 4d"], [24.0, 120.5, 5, "99% In 4d"], [24.2, 107.3, 2, "86% In 4d"], [25.6, 58.2, 2, "55% N 2s, 24% H 1s"], [84.5, 89.9, 6, "100% In 4p", "DFT's"], [127.7, 60.5, 2, "99% In 4s", "DFT's"], [279.1, 435.5, 2, "99% C 1s", "DFT's"], [390.9, 601.4, 2, "100% N 1s", "DFT's"]], "BEB_cross_section_Å²": {"8 eV": 0.0904, "10 eV": 0.553, "12 eV": 1.32, "15 eV": 2.58, "20 eV": 4.9, "30 eV": 8.02, "50 eV": 10.6, "70 eV": 11.1, "100 eV": 10.8, "200 eV": 8.72, "500 eV": 5.26, "1000 eV": 3.24}, "its_peak": {"eV": 72, "Å²": 11.1}, "BEB_rate_coefficient_for_Maxwellian_electrons_m³_per_s": {"kT = 2 eV": 7e-16, "kT = 3 eV": 4e-15, "kT = 5 eV": 2e-14, "kT = 10 eV": 8.7e-14}, "agreement": "Its first level, at 7.42 eV, is 1% above ωB97M-V's vertical ionisation energy. Its peak is 11% above that on Hartree–Fock's levels, and its rate at kT = 3 eV is 12% above theirs."}, "in_ωB97M-V": {"dipole_moment_D": 0.61, "mean_polarisability_Å³": 10.6}, "atoms_in_ωB97X-D3(BJ)_Å": "In 0.000 0.000 0.000; C -0.762 1.382 -1.509; H -1.793 1.659 -1.289; H -0.144 2.282 -1.513; H -0.707 0.893 -2.483; N 1.021 -1.605 -0.725; H 1.534 -2.241 -0.135; H 1.392 -1.622 -1.664", "run_times": ["ωB97X-D3(BJ) relaxations of a neutral species, with its vibrations, and its single points in four functionals and with spin–orbit coupling, and its ions at that structure, its Hartree–Fock orbitals and its dipole in small fields, in PySCF (8 atoms): 493 s on 4 vCPUs (AMD EPYC).", "ωB97X-D3(BJ) single points of a neutral and its cation, with the neutral's Hartree–Fock orbitals and G0W0 levels, in PySCF (8 atoms): 40 s on 4 vCPUs (AMD EPYC)."]}